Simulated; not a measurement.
{"formula": "Sr4AuN", "space_group": "I4_1/a", "property": "Mössbauer parameters", "of": {"nucleus": "197Au"}, "method": {"name": "r²SCAN", "program": "dft", "known_error": "Those of linear gold(I) were 11 to 38% too small, and those of square-planar gold(III) up to 1.9 mm/s off, most of all where the measured one is near zero."}, "notes": ["Spin–orbit coupling is left out, which can move the gradients at and beside Au. In our tests it moved some heavy elements' by next to nothing, and Bi's in Bi₂Se₃ by over half.", "The line was fitted to shifts from −1.47 to +2.45 mm/s, so one outside that range may be further off."], "values": {"sites": {"Au": {"isomer_shift_mm_per_s": null, "quadrupole_splitting_mm_per_s": 0.91, "Vzz_1e21_V_per_m2": 8.61, "asymmetry": 0, "Vzz_axis": "along c"}}}, "structure": {"origin_choice": 2, "cell": {"a": 7.193, "c": 15.477}, "sites": [["Sr", "16f", 0.1562, 0.0038, 0.7036], ["Au", "4a", 0, 0.25, 0.125], ["N", "4b", 0, 0.25, 0.625]], "relaxed_in": "r²SCAN", "starting_structure": "a calculated one from the Alexandria database"}, "ground_state": {"method": "r²SCAN", "program": "dft", "energy_above_hull_meV_per_atom": 102, "magnetic_order": "none", "kind_of_order_is_decided_in_this_method": false}, "notes_on_the_results": {"notes": ["The parameters are for atoms at rest. Velocities are for the γ ray of 77.3 keV. The splitting has the sign of eQVzz, for the ground level's tabulated quadrupole moment Q of +547 mb (Stone, IAEA, INDC(NDS)-0833, 2021).", "At Au the isomer shift comes out as +6.80 mm/s.", "By Löwdin's projections in the DFT code, Au's d orbitals hold 9.70 electrons, and dxy + dx²−y² − (dxz + dyz)/2 − dz² is 0.00, with z along the axis of Vzz. These counts move charge from anions to cations, so they compare only between sites with like neighbours, and to about 0.03 electron. A positive imbalance makes Vzz more positive, but uneven p orbitals, which aren't counted, often outweigh it.", "The isomer shift is against a source in Pt, from the density at the nucleus by a straight line that is fitted to the measured shifts of 12 sites. It misses those by nearly a fifth of their range, so the shift isn't given as a value."]}, "run_times": {"this_property": ["r²SCAN single point with electric field gradients (12 atoms, 600 k-points): 2.3 min on 4 vCPUs (Intel Xeon).", "r²SCAN single point with electric field gradients on a coarser k-mesh as a check (12 atoms, 245 k-points): 71 s on 4 vCPUs (Intel Xeon).", "r²SCAN single point (12 atoms, 245 k-points): 8 s on 16 vCPUs (AMD EPYC).", "Together these used 16 vCPU-minutes."]}}